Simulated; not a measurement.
{"formula": "AgBr2Cl5", "space_group": "P1", "property": "refractive index and optical absorption", "method": {"name": "r²SCAN+rVV10 by independent particles, moved to HSE06's gap, without excitons, local fields, phonons or spin–orbit coupling", "program": "dft", "known_error": "In our tests on 54 crystals with direct gaps over 1.2 eV, it missed the refractive index measured below the gap by 3% on average, while Abbe numbers were about a quarter too high, and absorption near the edge was often only half the measured."}, "notes": ["Local fields would lower the index and the absorption most for light polarised perpendicular to its layers. In our tests on four layered semiconductors, that index less the one within the layers was 0.2 to 0.6 too high, so a large birefringence may be half the real one, and a small one many times too small or of the wrong sign.", "The onsets share the error of HSE06's gap. In our tests on 80 compounds of Cu or Ag, HSE06 missed the measured gap by 0.35 eV on average, and was usually too narrow.", "Coordinates of k are in the reciprocal axes of the conventional cell.", "The remaining notes are on the crystal's structure and ground state.", "r²SCAN+rVV10 puts Cu's and Ag's filled d levels too high, so such a compound's gap is typically 1 to 2 eV too narrow, and can close."], "caution": "The crystal's structure or ground state is in some doubt; see the notes after the results.", "structure": {"cell": {"a": 5.528, "b": 7.176, "c": 6.4, "alpha": 65.78, "beta": 65.97, "gamma": 77.19}, "sites": [["Ag", "1a", 0, 0, 0], ["Br", "1a", 0.4576, 0.4989, 0.0847], ["Br", "1a", 0.9017, 0.0734, 0.5362], ["Cl", "1a", 0.0177, 0.6326, 0.252], ["Cl", "1a", 0.4087, 0.9398, 0.312], ["Cl", "1a", 0.4375, 0.7272, 0.6555], ["Cl", "1a", 0.4904, 0.1892, 0.7099], ["Cl", "1a", 0.9078, 0.3761, -0.0978]], "relaxed_in": "r²SCAN+rVV10", "starting_structure": "a calculated one from the Alexandria database"}, "values": {"refractive_index_at_long_wavelengths": 2.28, "electronic_permittivity": 5.19, "refractive_index_at_589_nm": 2.5, "refractive_index_at_589_nm_by_polarisation": {"at 25° from b": 1.75, "at 37° from c": 2.45, "at 40° from a": 3.11}, "birefringence_at_long_wavelengths": 1.036, "birefringence_at_589_nm": 1.36, "abbe_number": null, "onset_of_direct_absorption_at_1_per_μm_eV": 2.7, "onset_above_band_gap_eV": 0.16, "onset_of_direct_absorption_at_10_per_μm_eV": 2.8, "direct_absorption_at_589_nm_per_μm": 0, "efficiency_of_an_ideal_solar_cell_0.5_μm_thick_by_direct_absorption_percent": 8.0}, "ground_state": {"method": "r²SCAN+rVV10", "program": "dft", "energy_above_hull_meV_per_atom": 71, "magnetic_order": "none"}, "notes_on_the_results": {"notes": ["Every transition is moved up by 0.98 eV, which makes the least direct gap 2.70 eV, as in HSE06. The band gap in HSE06 is 2.54 eV, and without phonons nothing is absorbed between the two.", "The transition across r²SCAN+rVV10's least direct gap, at a point near k = (−0.2, 0.13, 0.4), is weak: its Kane energy 2|p|²/m is 0.22 eV, as a mean over polarisations. The first transition at that point whose mean Kane energy is 1 eV or more lies 1.79 eV higher. But absorption is strong just above that gap, so the transition across the least direct gap doesn't describe the edge.", "Some polarisation reaches 1 per μm at 2.70 eV, and at 2.92 eV all of them do, a spread of 0.21 eV. The first polarisation lies at 40° from a and the last at 14° from b, 84° apart.", "Up to 10 eV, the mean ε₂, smoothed by 0.1 eV, has peaks of 3.2 at 3.0 eV, 8.7 at 4.4 eV, 6.4 at 5.0 eV and 3.0 at 9.2 eV.", "The mean index rises by 0.2828 from 656 to 486 nm, for an Abbe number of 5.3, which doesn't count, since the crystal absorbs at or near those wavelengths.", "Sunlight (AM1.5G) offers 5.7 mA/cm² above the band gap of 2.54 eV, of which a film 500 nm thick on a mirror, with no reflection at its front, absorbs 3.9 by direct transitions. With only the radiative loss of a perfect absorber with that gap, a film's efficiency would be 8.0%.", "The remaining notes are on the crystal's structure and ground state.", "The crystal's relaxation moved far from the starting structure."]}, "run_times": {"this_property": ["HSE06 single point with band energies (8 atoms, 48 k-points, bands at 9 k-points): 31 s on 16 vCPUs (Intel Xeon).", "r²SCAN+rVV10 single point with independent-particle optics (8 atoms, 100 k-points, 73 bands, k·p interpolation between the k-points): 82 s on 4 vCPUs (Intel Xeon).", "r²SCAN+rVV10 single point with independent-particle optics (8 atoms, 100 k-points, 1 k-point for the optics, 15 empty bands): 79 s on 4 vCPUs (Intel Xeon).", "Together these used 19 vCPU-minutes."]}}